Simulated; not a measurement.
{"formula": "Rb3K3CoF8", "space_group": "R-3m", "property": "refractive index and optical absorption", "method": {"name": "r²SCAN+U by independent particles, moved to HSE06's gap, without excitons, local fields, phonons or spin–orbit coupling", "program": "dft", "known_error": "We have no test on magnets, and in our tests on 54 other crystals with direct gaps over 1.2 eV, it missed the refractive index measured below the gap by 3% on average."}, "notes": ["In a magnet one shift for all transitions is crude, and those within an ion's own shell, which colour many such crystals, are missing.", "The onsets share the error of HSE06's gap. In our tests on 44 magnetic insulators of 3d metals, HSE06 missed the measured gap, mostly an edge of absorption, by 0.7 eV on average, and was usually too wide.", "The remaining notes are on the crystal's structure and ground state.", "In our tests on five chlorides and bromides, the gap in r²SCAN with a U was up to 1.5 eV too narrow. We have tested no fluoride, whose gap may be several eV too narrow.", "r²SCAN+U can choose the wrong magnetic order, or give one to a crystal that really has none."], "caution": "The crystal's structure or ground state is in some doubt; see the notes after the results.", "values": {"refractive_index_at_long_wavelengths": 1.42, "electronic_permittivity": 2.0, "refractive_index_at_589_nm": 1.42, "birefringence_at_long_wavelengths": 0.0, "birefringence_at_589_nm": 0.0, "abbe_number": 79, "onset_of_direct_absorption_at_1_per_μm_eV": 6.2, "onset_above_band_gap_eV": 1.91, "onset_of_direct_absorption_at_10_per_μm_eV": 7.36, "direct_absorption_at_589_nm_per_μm": 0, "efficiency_of_an_ideal_solar_cell_0.5_μm_thick_by_direct_absorption_percent": 0.0}, "structure": {"cell": {"a": 7.478, "c": 18.887}, "sites": [["Rb", "9d", 0.5, 0, 0.5], ["K", "9e", 0.5, 0, 0], ["Co", "3a", 0, 0, 0], ["F", "6c", 0, 0, 0.2557], ["F", "18h", 0.1334, 0.8666, 0.0626]], "relaxed_in": "r²SCAN+U (U = 2.3 eV on Co)", "starting_structure": "a calculated one from the Alexandria database"}, "ground_state": {"method": "r²SCAN+U", "program": "dft", "energy_above_hull_meV_per_atom": 42, "magnetic_order": "ferromagnetic", "kind_of_order_is_decided_in_this_method": false}, "notes_on_the_results": {"notes": ["Every transition is moved up by 0.65 eV, which makes the least direct gap 4.35 eV, as in HSE06. The band gap in HSE06 is 4.29 eV, and without a phonon or the flip of a spin nothing is absorbed between the two.", "The transition across r²SCAN+U's least direct gap, at Γ, is forbidden or nearly so: its Kane energy 2|p|²/m is under 0.01 eV. The first transition at that point whose mean Kane energy is 1 eV or more lies 2.40 eV higher.", "Direct absorption that is under 1 per μm, but can still matter in a thick piece, begins at the least direct gap of 4.35 eV.", "The polarisations' onsets lie close together: their spread, from where one reaches 1 per μm to where all do, is 0.06 eV.", "Up to 11 eV, the mean ε₂, smoothed by 0.1 eV, has peaks of 0.45 at 7.4 eV, 0.41 at 8.4 eV and 1.1 at 9.4 eV.", "The remaining notes are on the crystal's structure and ground state.", "The magnetic order is undecided, since the lowest states are too close to rank with confidence. The spins lie 7.5 Å or more apart and hardly couple, so they would be paramagnetic at all but the lowest temperatures."]}, "run_times": {"this_property": ["HSE06 single point with band energies (15 atoms, 16 k-points, bands at 2 k-points, spin-polarised): 50 s on 16 vCPUs (Intel Xeon).", "r²SCAN+U single point with independent-particle optics (15 atoms, 128 k-points, 129 bands, k·p interpolation between the k-points, spin-polarised): 2.5 min on 4 vCPUs (Intel Xeon).", "r²SCAN+U single point with independent-particle optics (15 atoms, 128 k-points, 1 k-point for the optics, 36 empty bands, spin-polarised): 58 s on 4 vCPUs (Intel Xeon).", "Together these used 27 vCPU-minutes."]}}